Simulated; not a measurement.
{"formula": "Cs2YF5", "space_group": "P4/mmm", "property": "orbital make-up of the electronic states", "method": {"name": "r²SCAN, with Löwdin's projections of the states", "program": "our DFT code", "known_error": "In our tests on 61 crystals, our DFT code and VASP agreed within 0.05 eV on a centre and 1 point on a share nine times in ten, but another choice of orbitals often changes a share by 10 to 60% of itself, and typically moves a centre by 0.1 eV, or by 0.3 for an early metal's d and 0.7 for a metal's p."}, "notes": ["Our DFT code projects the states on free atoms' orbitals, made orthogonal by Löwdin's method, and our own script averages over energy, so counts and shares are approximate.", "A shell's centre is the mean energy of the middle 80% of its filled states, over all its element's atoms, and its marks are the means around their 10% and 90% points. Its count includes its share of the bonds, so a formally empty shell has one too.", "What a shell has below the lowest energy that is counted, as in the 2s bands of N, O and F, is left out, so its count can be short.", "Energies are from the valence-band top, and states are counted down to −12 eV, or −17 for Cs 5p. A shell may have gaps between its marks, so its centre is a mean and needn't be a level. Weight in a distant band can pull a mark far out, and the centre too.", "The shares of the highest filled and the lowest empty state are means over any states that are degenerate with them. Those within 0.3 eV can differ, since a flatter band nearby can outweigh that state.", "The empty d shell of Cs isn't projected on, so the other atoms' shares take in part of that weight.", "The d shell of Y is wide enough to take in part of the neighbours' states, so its weight in the filled states can be too high.", "These states are calculated without spin–orbit coupling, which would split Cs 5p.", "The remaining notes are on the crystal's structure and ground state.", "The gap of a halide in r²SCAN is typically 25 to 35% too narrow, by our tests."], "caution": "Some of these results are doubtful; see the notes after them.", "values": {"filled_shells": {"Cs 5p": {"electrons_per_atom": 5.9, "centre_eV": -4.71, "lower_mark_eV": -4.9, "upper_mark_eV": -4.2}, "Y 4d": {"electrons_per_atom": 1.0, "centre_eV": -1.69, "lower_mark_eV": -4.2, "upper_mark_eV": -0.5}, "F 2p": {"electrons_per_atom": 5.7, "centre_eV": -0.77, "lower_mark_eV": -2.4, "upper_mark_eV": -0.1}}, "shares_within_0.3_eV_of_the_valence_band_top_percent": {"F 2p": 97, "the rest": 3}, "shares_within_0.3_eV_of_the_conduction_band_bottom_percent": {"F 2p": 1, "the rest": 99}, "shares_of_the_highest_filled_state_percent": {"F 2p": 100}, "shares_of_the_lowest_empty_state_percent": {"the rest": 100}}, "structure": {"cell": {"a": 6.805, "c": 4.363}, "sites": [["Cs", "2e", 0, 0.5, 0.5], ["Y", "1a", 0, 0, 0], ["F", "1b", 0, 0, 0.5], ["F", "4j", 0.2228, 0.2228, 0]], "relaxed_in": "r²SCAN", "starting_structure": "a calculated one, made by putting other elements into a structure from the Materials Project or the Crystallography Open Database and relaxing it with the learned potential PET-OMat"}, "ground_state": {"method": "r²SCAN", "program": "our DFT code", "energy_above_hull_meV_per_atom": 58, "magnetic_order": "none"}, "notes_on_the_results": {"notes": ["The highest energy at which Cs 5p holds most of the states is −4.32 eV, and the next band begins 0.70 eV above that.", "The rest of the states lies in shells that aren't named, such as most elements' outer s, or in no orbital, as between the atoms. At the conduction-band bottom it is so large that the named shells are a poor description. Most metals' empty p shells aren't projected on, so their neighbours' counts and shares take in part of that weight."]}, "run_times": {"this_property": ["Our DFT code, r²SCAN single point with density of states (8 atoms, 96 k-points, 832-point k-mesh for the density of states): 11 s on 16 vCPUs (Intel Xeon)."]}}